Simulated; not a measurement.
{"material": "amorphous Al₆₂Si₂₁B₁₇ oxynitride with 47% N", "family": "silicate glasses and oxynitrides", "design": {"base": "Al", "second": "Si", "second_percent": 21, "third": "B", "third_percent": 17, "fourth": null, "fourth_percent": 0, "nitrogen": 47}, "nominal_atomic_percent": {"Al": 26.96, "B": 7.39, "N": 26.56, "O": 29.95, "Si": 9.13}, "method": "One cell of this glass, which learned potentials quenched from the melt and DFT then relaxed. One cell's values scatter about the glass's. Springs kept the hot anions from pairing. So fast a quench leaves more disorder than a real glass has, and the composition may really crystallise or unmix. VASP then calculated the cells in r²SCAN+rVV10 at one k-point, without spin. A learned potential proposes how the ions follow a strain or a field, and directions in which it slides are pinned. That can leave one cell's modulus a fifth too high. The moduli are Voigt's averages, an upper bound. Neighbours are counted within 1.32 times the cation's usual distance to its three nearest anions, and their means are over the cations. The mean bond length averages each kind of bond's median. The formation energy is from the elements' crystals and molecules, with no correction. The electrons' responses are plain r²SCAN's. The spectrum is of independent electrons on a finer mesh, with the empty bands raised by HSE06's shift. Tauc's line is fitted where α is 30,000 to 200,000 per cm, and no gap is given where it ends well below the cells' lowest transitions. The index is at 633 nm, from ε∞ in a finite field, with that spectrum's dispersion.", "check_against_measurements": {"summary": "Against measurements on dense films and bulk glasses of oxides and oxynitrides, this method's mean error, and its root-mean-square error in a change, were: density 1% low and 5% (45 cases); Young's modulus 18% low and 21% (29 cases); index 1% high and 3% (34 cases); dielectric constant κ 3% low and 37% (76 cases); Tauc gap 13% low and 23% (31 cases, and 1 with no value). Over amorphous materials of all sorts, they were 1% high and 2% for 50 bond lengths, and 1% high and 13% for 53 coordination numbers. No formation energy or thermal conductivity was compared.", "properties": {"density": {"bar": "met", "least_change_taken_as_resolved": "12%"}, "Young's modulus": {"bar": "missed, with an error in a change of 21% (23% among films), against a bar of 11% and 64% for predicting no change", "least_change_taken_as_resolved": "26%"}, "refractive index": {"bar": "missed, with an error in a change of 4.1% among films, against a bar of 3.5% and 19% for predicting no change", "least_change_taken_as_resolved": "7%"}, "dielectric constant κ": {"bar": "missed, with an error in a change of 37% (45% among films), against a bar of 15% and 90% for predicting no change", "least_change_taken_as_resolved": "45%"}, "Tauc gap": {"bar": "missed, with an error in a change of 23%, against a bar of 9% and 39% for predicting no change", "least_change_taken_as_resolved": "26%"}, "mean bond length": {"bar": "missed, with an error in a change of 2.7% among films, against a bar of 2% and 22% for predicting no change", "least_change_taken_as_resolved": "4%"}, "mean coordination number": {"bar": "missed, with an error in a change of 13% (15% among films), against a bar of 10% and 69% for predicting no change", "least_change_taken_as_resolved": "17%"}}}, "atoms_in_the_cell": {"Al": 27, "B": 8, "N": 27, "O": 30, "Si": 9}, "density_g_per_cm3": 2.984, "youngs_modulus_gpa": 184.562, "mean_coordination": 4.114, "mean_bond_length_angstrom": 1.766, "formation_energy_ev_per_atom": -2.115, "static_dielectric_constant": 8.054, "refractive_index": 1.845, "tauc_gap_ev": 4.884, "bulk_modulus_gpa": 148.794, "shear_modulus_gpa": 71.355, "electronic_dielectric_constant": 3.328, "hse06_gap_between_levels_at_gamma_ev": 4.21, "failures": [], "structure_from_the_learned_potential": {"cubic_cell_side_angstrom": 10.251, "positions_angstrom": {"Al": [[0.918, 1.869, 5.264], [7.254, 4.978, 1.837], [5.783, 7.283, 8.994], [4.606, 1.526, 8.841], [5.152, 2.981, 1.946], [2.124, 0.834, 9.899], [3.357, 8.111, 2.678], [8.793, 0.613, 7.009], [4.56, 5.527, 6.645], [1.555, 2.417, 7.629], [2.976, 4.06, 1.35], [8.315, 2.061, 4.836], [9.665, 6.004, 1.7], [0.903, 8.927, 4.602], [5.07, 9.056, 7.077], [9.955, 4.357, 6.798], [2.039, 5.651, 4.14], [5.652, 1.547, 5.951], [6.602, 7.68, 2.803], [8.51, 9.243, 3.947], [4.741, 5.361, 3.697], [2.846, 8.028, 9.345], [0.712, 9.146, 0.653], [8.337, 8.441, 0.974], [5.388, 4.556, 9.355], [3.672, 0.777, 1.806], [0.803, 9.617, 7.661]], "B": [[0.61, 4.417, 9.755], [4.633, 10.01, 4.324], [8.483, 2.642, 2.153], [4.408, 6.996, 1.165], [3.392, 3.516, 5.604], [9.649, 4.182, 3.703], [1.294, 6.973, 7.06], [1.044, 0.17, 2.836]], "N": [[9.726, 4.989, 0.071], [3.469, 4.922, 5.145], [5.78, 0.592, 4.343], [8.415, 4.049, 7.892], [1.77, 0.198, 1.633], [0.118, 5.534, 3.615], [9.755, 3.274, 4.909], [0.875, 4.066, 8.249], [4.109, 9.415, 5.49], [7.381, 2.001, 6.382], [2.283, 7.657, 4.112], [1.51, 8.41, 6.439], [7.897, 6.71, 1.921], [7.354, 9.37, 2.382], [1.942, 4.589, 0.03], [0.564, 6.01, 6.235], [7.908, 1.782, 3.114], [1.607, 9.4, 9.285], [4.9, 7.049, 2.615], [8.246, 1.279, 8.673], [1.956, 6.7, 8.296], [2.167, 2.897, 5.953], [0.415, 1.05, 6.918], [8.863, 4.008, 2.516], [5.917, 4.291, 2.821], [6.75, 8.021, 7.098], [3.208, 7.73, 0.903]], "O": [[2.971, 5.18, 2.691], [5.607, 1.287, 1.77], [5.237, 0.559, 7.466], [8.556, 2.252, 0.847], [5.831, 5.753, 8.05], [3.396, 2.507, 2.237], [5.912, 2.852, 8.658], [0.54, 1.677, 9.798], [9.236, 9.109, 7.677], [3.759, 4.644, 8.126], [8.796, 0.243, 5.176], [8.684, 6.576, 8.468], [5.13, 6.396, 0.147], [3.919, 0.683, 0.058], [5.782, 5.947, 5.296], [4.632, 2.944, 5.866], [7.301, 8.28, 9.638], [9.638, 8.011, 4.701], [4.003, 9.761, 3.059], [2.881, 1.848, 8.573], [10.198, 9.574, 3.018], [1.462, 0.506, 4.168], [9.324, 9.927, 0.362], [8.297, 6.017, 5.575], [10.098, 7.674, 1.07], [4.539, 3.742, 0.441], [3.984, 7.215, 6.549], [7.112, 4.789, 10.195], [7.09, 8.048, 4.488], [4.49, 8.455, 8.678]], "Si": [[9.232, 1.243, 10.025], [7.479, 2.634, 7.971], [2.28, 5.054, 8.666], [8.099, 8.051, 8.182], [3.043, 8.124, 5.625], [8.444, 5.092, 9.22], [6.958, 6.967, 5.705], [9.76, 6.423, 4.99], [6.671, 0.659, 2.849]]}}, "structure_relaxed_by_dft": {"cubic_cell_side_angstrom": 10.234, "positions_angstrom": {"Al": [[0.959, 1.85, 5.243], [7.251, 4.98, 1.821], [5.749, 7.251, 8.871], [4.591, 1.568, 8.874], [5.143, 2.973, 1.923], [2.105, 0.851, 9.913], [3.366, 8.098, 2.661], [8.787, 0.634, 7.008], [4.583, 5.351, 6.576], [1.622, 2.413, 7.572], [2.965, 4.029, 1.317], [8.347, 2.062, 4.854], [9.663, 5.991, 1.676], [0.922, 8.895, 4.616], [5.113, 9.152, 7.081], [9.889, 4.371, 6.811], [2.033, 5.666, 4.034], [5.651, 1.681, 5.963], [6.594, 7.67, 2.806], [8.512, 9.226, 3.951], [4.724, 5.352, 3.637], [2.835, 8.032, 9.312], [0.702, 9.13, 0.644], [8.312, 8.43, 0.982], [5.364, 4.573, 9.333], [3.67, 0.767, 1.823], [0.81, 9.616, 7.64]], "B": [[0.592, 4.358, 9.725], [4.615, 9.991, 4.362], [8.444, 2.636, 2.177], [4.388, 6.981, 1.11], [3.432, 3.52, 5.555], [9.651, 4.18, 3.7], [1.274, 6.956, 7.078], [1.027, 0.144, 2.822]], "N": [[9.703, 4.956, 0.067], [3.402, 4.871, 5.027], [5.716, 0.659, 4.386], [8.378, 4.064, 7.892], [1.768, 0.186, 1.633], [0.119, 5.549, 3.602], [9.804, 3.274, 4.912], [0.883, 4.031, 8.192], [4.157, 9.292, 5.497], [7.402, 2.019, 6.391], [2.288, 7.627, 4.096], [1.525, 8.396, 6.438], [7.89, 6.712, 1.921], [7.325, 9.37, 2.41], [1.917, 4.539, 0.016], [0.53, 6.009, 6.261], [7.883, 1.787, 3.154], [1.596, 9.408, 9.266], [4.904, 7.03, 2.558], [8.225, 1.27, 8.676], [1.919, 6.69, 8.323], [2.353, 2.699, 5.902], [0.429, 1.07, 6.904], [8.851, 3.997, 2.532], [5.921, 4.275, 2.8], [6.723, 8.008, 7.106], [3.204, 7.744, 0.881]], "O": [[2.977, 5.203, 2.598], [5.593, 1.278, 1.79], [5.189, 0.657, 7.436], [8.473, 2.238, 0.869], [5.85, 5.694, 7.972], [3.378, 2.501, 2.238], [5.917, 2.857, 8.676], [0.517, 1.688, 9.858], [9.22, 9.11, 7.671], [3.743, 4.626, 8.124], [8.774, 0.245, 5.182], [8.671, 6.586, 8.475], [5.059, 6.369, 0.044], [3.916, 0.666, 0.074], [5.754, 5.927, 5.23], [4.772, 3.213, 5.989], [7.258, 8.276, 9.627], [9.625, 8.0, 4.72], [3.997, 9.742, 3.082], [2.87, 1.872, 8.613], [10.164, 9.525, 3.0], [1.439, 0.469, 4.165], [9.293, 9.906, 0.382], [8.264, 5.999, 5.563], [10.083, 7.651, 1.043], [4.524, 3.71, 0.417], [3.886, 7.003, 6.522], [7.082, 4.808, 10.187], [7.08, 8.036, 4.495], [4.463, 8.456, 8.595]], "Si": [[9.192, 1.246, 10.042], [7.471, 2.638, 7.989], [2.264, 5.046, 8.653], [8.084, 8.058, 8.188], [3.06, 8.024, 5.641], [8.419, 5.1, 9.218], [6.915, 6.942, 5.701], [9.739, 6.414, 4.999], [6.642, 0.669, 2.894]]}}, "run_times": ["melt and quench on the learned potential PET-MAD-S 1.6, 6 runs (99 to 101 atoms): 6,275 to 7,708 s each on 4 vCPUs (AMD EPYC).", "r²SCAN+rVV10 relaxation in VASP, 6 runs (99 to 101 atoms): 158 to 467 s each on 16 vCPUs (AMD EPYC, Intel Xeon).", "r²SCAN response to a field in VASP, 4 runs (99 to 101 atoms): 450 to 687 s each on 16 vCPUs (AMD EPYC, Intel Xeon).", "r²SCAN+rVV10 force constants in VASP, 4 runs (99 to 101 atoms): 313 to 655 s each on 16 vCPUs (AMD EPYC).", "r²SCAN+rVV10 elastic constants in VASP, 6 runs (99 to 101 atoms): 423 to 711 s each on 16 vCPUs (AMD EPYC, Intel Xeon).", "HSE06 levels in VASP, 4 runs (99 to 101 atoms): 61 to 104 s each on 16 vCPUs (AMD EPYC, Intel Xeon).", "r²SCAN optical spectrum in VASP, 4 runs (99 to 101 atoms): 278 to 515 s each on 16 vCPUs (AMD EPYC, Intel Xeon)."]}